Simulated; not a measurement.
{"formula": "Cu6Sn5", "space_group": "C2/c", "property": "relaxed structure and formation energy", "method": {"name": "r²SCAN", "program": "dft", "known_error": "On alloys and other crystals with few anions or none in our tests, it missed measured formation enthalpies by 0.05 eV per atom and volumes by 1.5% on average."}, "notes": ["A learned potential took the relaxation's first steps, and DFT finished it. No distortion of lower symmetry was looked for, except any that an order of spins or orbitals brings, so the crystal may be unstable against one.", "The values with spin–orbit coupling rest on a further run, with no atom moved. All the others leave it out.", "The hull is built from a list of measured and predicted phases of these elements, in the same method. Most of those were relaxed by a learned potential and then loosely by DFT, which in a few left the potential's cell as it was.", "In our tests the cohesive energies of 22 transition metals missed by 0.4 eV per atom on average, and a compound carries its elements' errors in proportion.", "The states at the Fermi level are averaged over about 0.1 eV.", "A label such as Cu1 counts that element's sites, in the structure's order.", "The formation energy is relative to fcc Cu and grey Sn.", "Our list of phases has no other structure of this formula, so none was compared.", "r²SCAN puts grey tin, the reference for Sn, about 0.1 eV per atom too far below white tin, the metal (against the real difference in Mehl et al., arXiv:2010.07168). So a metal's formation energy can be about 0.1 eV too high for each Sn atom, as our fit to measured intermetallics also finds, with a wide scatter. That changes its energy above the hull only where elemental Sn is a competing phase."], "values": {"formation_energy_eV_per_atom": 0.019, "energy_above_hull_meV_per_atom": 19, "cohesive_energy_eV_per_atom": 3.59, "band_gap_eV": 0.0, "states_at_fermi_level_per_eV_per_atom": 0.3, "unenhanced_sommerfeld_coefficient_mJ_per_K2_per_mol_of_atoms": 0.72, "density_g_per_cm3": 8.33, "volume_Å3_per_atom": 17.66, "magnetic_order": "none", "formation_energy_with_spin_orbit_eV_per_atom": 0.022, "band_gap_with_spin_orbit_eV": 0.0, "states_at_fermi_level_with_spin_orbit_per_eV_per_atom": 0.31, "dimensions_of_bonding": 3, "is_polar": false, "nearest_neighbours_Å": {"Cu–Cu": 2.52, "Cu–Sn": 2.62}, "neighbours": {"Cu1": "4 Cu (2 at 2.52 and 2 at 2.72 Å) and 6 Sn (2 at 2.76, 2 at 2.79 and 2 at 2.85 Å)", "Cu2": "6 Cu (2 at 2.61, 2 at 2.65 and 2 at 2.72 Å) and 5 Sn (1 at 2.62, 2 at 2.64 and 2 at 2.71 Å)", "Cu3 and Cu4": "3 Cu at 2.52 to 2.65 Å and 6 Sn at 2.68 to 2.84 Å", "Sn1": "7 Cu at 2.62 to 2.85 Å and 4 Sn (2 at 3.31 and 2 at 3.34 Å)", "Sn2 and Sn3": "7 Cu at 2.64 to 2.84 Å and 3 Sn at 3.31 to 3.34 Å"}, "lowest_mixture_of_other_formulas": [{"formula": "Cu", "share_of_atoms": 0.545}, {"formula": "Sn", "share_of_atoms": 0.455}], "energy_above_that_mixture_meV_per_atom": 19}, "measured": ["Measured at an unlisted temperature: a = 11.036 Å, b = 7.288 Å, c = 9.841 Å and β = 98.81° (Larsson et al., Acta Crystallographica B, 1994; COD 2101211). The relaxed volume is 0.7% smaller. In the measured cell, the relaxed fractional coordinates put every atom within 0.09 Å of its measured place.", "The measured bulk modulus is 84.4 GPa, by the pulse-echo method (quoted by Ding et al., Crystals, 2021).", "The measured isotropic shear modulus is 35.9 GPa, by the pulse-echo method (quoted by Ding et al., Crystals, 2021).", "The measured isotropic Young's modulus is 94.4 GPa, by the pulse-echo method (quoted by Ding et al., Crystals, 2021).", "The measured isotropic Poisson's ratio is 0.31, by the pulse-echo method (quoted by Ding et al., Crystals, 2021).", "The measured hardness is 3.71 GPa, a Vickers hardness, at room temperature (quoted by Siewert et al., NIST's database for solder properties, 2002).", "The measured heat capacity is 25.35 J/(K·mol of atoms), at room temperature (quoted by Siewert et al., NIST's database for solder properties, 2002).", "The measured linear thermal expansion is 16.3 × 10⁻⁶/K, at 293 K, by dilatometry, on a polycrystal (Fields et al., Metal Science of Joining, Proceedings of TMS Symposium, 1991).", "The measured resistivity is 17.5 μΩ cm, at room temperature (quoted by Siewert et al., NIST's database for solder properties, 2002).", "Measured on Cu6Sn5 (phase not stated): density 8.28 g/cm³ (298 K).", "Measured on Cu6Sn5 (NiAs type, P63/mmc): density 8.28 g/cm³.", "Measured: formation enthalpy -77.4 kJ/mol (η', 298 K).", "Measured: volume 17.78 Å³/atom (diffraction)."], "structure": {"cell": {"a": 10.985, "b": 7.276, "c": 9.831, "beta": 98.58}, "sites": [["Cu", "4a", 0, 0, 0], ["Cu", "4e", 0, 0.1613, 0.25], ["Cu", "8f", 0.1013, 0.4749, 0.2034], ["Cu", "8f", 0.1938, 0.0047, 0.8914], ["Sn", "4e", 0, 0.801, 0.25], ["Sn", "8f", 0.1081, 0.3373, 0.4706], ["Sn", "8f", 0.2137, 0.1556, 0.1429]], "relaxed_in": "r²SCAN", "before_relaxation": {"source": "a measured one from the Crystallography Open Database", "space_group": "C2/c", "cell": {"a": 11.036, "b": 7.288, "c": 9.841, "beta": 98.81}, "sites": [["Cu", "4a", 0, 0, 0], ["Cu", "4e", 0, 0.1667, 0.25], ["Cu", "8f", 0.1, 0.4862, 0.2], ["Cu", "8f", 0.1959, 0.0069, 0.8917], ["Sn", "4e", 0, 0.8057, 0.25], ["Sn", "8f", 0.1083, 0.3472, 0.4666], ["Sn", "8f", 0.2116, 0.1667, 0.1442]]}}, "notes_on_the_results": {"notes": ["The relaxed crystal is itself among the listed phases, one from the Materials Project, and the Materials Project or the COD lists a sample in its space group.", "No lower state came from starting with parallel spins."]}, "run_times": {"relaxation_and_ground_state": ["The learned potential PET-MAD, first guess at the structure, which DFT may not use (22 atoms): 21 s on 4 vCPUs (Intel Xeon).", "r²SCAN single point, 5 runs (22 atoms): from 23 s (96 k-points, light settings) to 98 s (96 k-points, spin-polarised, light settings) on 16 vCPUs, summing to 5.1 min.", "r²SCAN relaxation, 2 runs (22 atoms, 4 steps): 1.9 min (100 k-points) and 4.5 min (256 k-points) on 16 vCPUs (Intel Xeon).", "r²SCAN single point with band energies (22 atoms, 120 k-points, bands at 179 k-points): 1.9 min on 16 vCPUs (Intel Xeon).", "r²SCAN single point with density of states (22 atoms, 48 k-points, 384-point k-mesh for the density of states): 72 s on 16 vCPUs (AMD EPYC).", "r²SCAN+SOC single point with density of states (22 atoms, 48 k-points, 384-point k-mesh for the density of states): 38 min on 16 vCPUs (AMD EPYC).", "Together these used 14 vCPU-hours."]}}